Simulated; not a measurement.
{"formula": "MoRu3Al2", "space_group": "P4/mmm", "property": "relaxed structure and formation energy", "method": {"name": "r²SCAN", "program": "dft", "known_error": "On alloys and other crystals with few anions or none in our tests, it missed measured formation enthalpies by 0.05 eV per atom and volumes by 1.5% on average. Its competing phases and elements may have used any of our builds. Put on one zero, their energies agreed within 0.13 meV per atom in nine of ten, but about one magnetic run in fifty ended in another state."}, "notes": ["A learned potential took the relaxation's first steps, and DFT finished it. No distortion of lower symmetry was looked for, except any that an order of spins or orbitals brings, so the crystal may be unstable against one.", "The hull is built from a list of measured and predicted phases of these elements, in the same method. Most of those were relaxed by a learned potential and then loosely by DFT, which in a few left the potential's cell as it was.", "In our tests the cohesive energies of 22 transition metals missed by 0.4 eV per atom on average, and a compound carries its elements' errors in proportion.", "The states at the Fermi level are averaged over about 0.1 eV.", "A label such as Ru1 counts that element's sites, in the structure's order.", "The formation energy is relative to bcc Mo, hcp Ru and fcc Al.", "Our list of phases has no other structure of this formula, so none was compared."], "structure": {"cell": {"a": 3.003, "c": 9.153}, "sites": [["Mo", "1a", 0, 0, 0], ["Ru", "1d", 0.5, 0.5, 0.5], ["Ru", "2h", 0.5, 0.5, 0.1714], ["Al", "2g", 0, 0, 0.3436]], "relaxed_in": "r²SCAN", "before_relaxation": {"source": "a calculated one from the Alexandria database", "space_group": "P4/mmm", "cell": {"a": 3.022, "c": 9.231}, "sites": [["Mo", "1a", 0, 0, 0], ["Ru", "1d", 0.5, 0.5, 0.5], ["Ru", "2h", 0.5, 0.5, 0.1724], ["Al", "2g", 0, 0, 0.3431]]}}, "values": {"formation_energy_eV_per_atom": -0.513, "energy_above_hull_meV_per_atom": 55, "cohesive_energy_eV_per_atom": 5.8, "band_gap_eV": 0.0, "states_at_fermi_level_per_eV_per_atom": 0.63, "unenhanced_sommerfeld_coefficient_mJ_per_K2_per_mol_of_atoms": 1.49, "density_g_per_cm3": 9.12, "volume_Å3_per_atom": 13.76, "magnetic_order": "none", "dimensions_of_bonding": 3, "is_polar": false, "nearest_neighbours_Å": {"Ru–Al": 2.56, "Mo–Ru": 2.64}, "neighbours": {"Mo": "8 Ru at 2.64 Å and 4 Mo at 3.00 Å", "Ru1": "8 Al at 2.56 Å and 6 Ru (4 at 3.00 and 2 at 3.01 Å)", "Ru2": "4 Mo at 2.64 Å, 4 Al at 2.64 Å and 6 Ru (4 at 3.00, 1 at 3.01 and 1 at 3.14 Å)", "Al": "8 Ru (4 at 2.56 and 4 at 2.64 Å) and 5 Al (1 at 2.86 and 4 at 3.00 Å)"}, "shortest_distances_of_other_pairs_Å": {"Mo–Al": 3.15}, "lowest_mixture_of_other_formulas": [{"formula": "MoRu4Al3", "space_group": "P4/mmm", "share_of_atoms": 0.889, "formation_energy_eV_per_atom": -0.634, "structure_is_from": "Alexandria"}, {"formula": "MoRu3", "space_group": "P6_3/mmc", "share_of_atoms": 0.074, "formation_energy_eV_per_atom": -0.05, "structure_is_from": "the Materials Project"}, {"formula": "Mo", "share_of_atoms": 0.037}], "energy_above_that_mixture_meV_per_atom": 55}, "notes_on_the_results": {"notes": ["No lower state came from starting with parallel or opposed spins."]}, "run_times": {"relaxation_and_ground_state": ["The learned potential PET-MAD, first guess at the structure, which DFT may not use (6 atoms): 8 s on 4 vCPUs (AMD EPYC).", "r²SCAN single point, 11 runs: from 6 s (6 atoms, 392 k-points, light settings) to 25 s (12 atoms, 200 k-points, spin-polarised, light settings) on 4 vCPUs (Intel Xeon), summing to 2.4 min.", "r²SCAN relaxation (6 atoms, 432 k-points, 5 steps): 14 s on 4 vCPUs (Intel Xeon).", "r²SCAN relaxation (6 atoms, 1,152 k-points, 5 steps): 5 s on 16 vCPUs (AMD EPYC).", "r²SCAN single point with band energies (6 atoms, 486 k-points, bands at 247 k-points): 16 s on 4 vCPUs (Intel Xeon).", "Together these used 14 vCPU-minutes."]}}